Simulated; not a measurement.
{"formula": "MnIrSb", "space_group": "F-43m", "property": "surface energy and work function", "of": {"face": "(1 0 0)", "terminations": ["Ir, with MnSb at 1.53 Å beneath it as cut", "MnSb, with Ir at 1.53 Å beneath it as cut"]}, "method": {"name": "r²SCAN on a slab", "program": "dft", "known_error": "In our r²SCAN tests on four faces of Fe and Ni, work functions were 0.25 to 1.0 eV too low, and Fe's mean surface energy matched measurement; other magnets' are untested."}, "notes": ["The slab was started in the crystal's magnetic order, and no other was tried at the face.", "The surface stress is rough: in our test on one face of a metal, it went from 0.8 to 1.9 N/m with the mesh and the thickness.", "The moments are sizes, for each element's outermost atoms, however deep those lie. Each is within a sphere whose radius is about 0.4 of its atom's shortest bond, so a change in that bond at the face changes the value by that alone.", "The cut breaks 10.7 Ir–Sb (2.65 Å), 10.7 Mn–Ir (2.65 Å) and 10.7 Mn–Sb (3.06 Å) bonds per nm², for the two new faces together.", "The slab's two sides differ, so its energy and stress are their means, and any pair of numbers is in the order of the terminations.", "The slab is bare and stoichiometric. A learned potential (PET-OMat) chose its cut and starting positions, from which r²SCAN relaxed it, with its middle held. A reconstruction may have been missed, and no other thickness was tried.", "The values leave out spin–orbit coupling.", "The remaining notes are on the crystal's structure and ground state.", "r²SCAN can give a metal moments that are too large, or that the real one lacks, and can choose the wrong order.", "r²SCAN's large moments on Mn made several metals' volumes over 5% too large in our tests."], "caution": "Some of these results are doubtful; see the notes after them.", "values": {"mean_surface_energy_J_per_m2": 1.62, "work_function_eV": [4.54, 4.16], "mean_tensile_surface_stress_averaged_over_directions_N_per_m": 1.2, "outer_atoms_move_out_from_slab_middle_A": [{"Ir": -0.19}, {"Mn": -0.05, "Sb": 0.06}], "moment_within_spheres_of_topmost_atoms_μB": [{"Mn": 3.83}, {"Mn": 4.15}], "their_moment_within_spheres_in_the_crystal_μB": [{"Mn": 3.8}, {"Mn": 3.8}]}, "structure": {"cell": {"a": 6.114}, "sites": [["Mn", "4a", 0, 0, 0], ["Ir", "4c", 0.25, 0.25, 0.25], ["Sb", "4b", 0.5, 0.5, 0.5]], "relaxed_in": "r²SCAN", "starting_structure": "a calculated one from the Materials Project", "slab": {"atoms": 12, "thickness_A": 12.2, "surface_cell": {"a": 4.32, "b": 4.32, "gamma": 90.0}}}, "ground_state": {"method": "r²SCAN", "program": "dft", "energy_above_hull_meV_per_atom": 38, "magnetic_order": "ferromagnetic", "kind_of_order_is_decided_in_this_method": false}, "notes_on_the_results": {"notes": ["The final run, on a finer mesh than the relaxation's, leaves forces of up to 0.11 eV/Å, so the moves are rough.", "Another cut of this face gives 1.6 J/m², as the mean of its two sides.", "Another cut of this face gives 1.57 J/m².", "The remaining notes are on the crystal's structure and ground state.", "The magnetic order is undecided, since the lowest states are too close to rank with confidence.", "A non-collinear magnetic order, of which none was calculated, is likely to be lower."]}, "run_times": {"this_property": ["The learned potential PET-OMat, first guess at the structure, which DFT may not use (3 atoms): 8 s on 4 vCPUs (AMD EPYC).", "The learned potential PET-OMat, screening and relaxations of candidate slabs, 3 runs (at most 96 atoms): from 26 s (1 face) to 87 s (7 faces) on 16 vCPUs (AMD EPYC), summing to 2.5 min.", "r²SCAN relaxation in a fixed cell, 5 runs (spin-polarised, cell with vacuum): from 19 s (12 atoms, 81 k-points, 5 steps) to 1.9 min (24 atoms, 45 k-points, 6 steps) on 16 vCPUs (AMD EPYC), summing to 4.3 min.", "r²SCAN single point, 7 runs (spin-polarised): from 20 s (12 atoms, 169 k-points, cell with vacuum) to 1.9 min (6 atoms, 2,002 k-points) on 16 vCPUs (AMD EPYC), summing to 6.4 min.", "r²SCAN single point, 3 runs (3 atoms, spin-polarised): from 99 s (3,211 k-points) to 3.1 min (3,510 k-points) on 4 vCPUs (AMD EPYC), summing to 6.6 min.", "Together these used 4.0 vCPU-hours.", "These runs were for 5 cuts of its faces together."]}}